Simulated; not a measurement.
{"formula": "Er5Ga3", "space_group": "P6_3/mcm", "property": "Bader charges", "method": {"name": "r²SCAN, with Bader's analysis of the density", "program": "our DFT code", "known_error": "In our tests on ten compounds of lanthanides with 4f in the core, our DFT code's charge on the lanthanide was 0.03 to 0.08 e higher than VASP's, and no other element's differed by more."}, "notes": ["Sites are numbered by element in the order of the structure's list, and are given only where an element's atoms differ by 0.05 e or more.", "A Bader charge is not an oxidation state: in a salt it's usually smaller, and in an alloy it also counts how the atoms share the space.", "Our own script averages the atoms' charges, and gives any maximum of the density on a bond between two like atoms of a non-metal or metalloid to those atoms.", "Electrons between the atoms, as in an electride, count as an atom's unless the density has a maximum there.", "The remaining notes are on the crystal's structure and ground state.", "A real form can lie above another if it is made at high pressure or temperature. DFT can also misrank two forms, as r²SCAN puts rutile above anatase, and hcp Co above bcc.", "Er is calculated as trivalent, with its 4f electrons held in the core, so their moment and levels are left out. Its PAW file is pslibrary's, regenerated with an added f projector that was set by agreement with VASP."], "caution": "The crystal's structure or ground state is in some doubt; see the notes after the results.", "structure": {"cell": {"a": 8.491, "c": 6.454}, "sites": [["Er", "4d", "1/3", "2/3", 0], ["Er", "6g", 0.2538, 0, 0.25], ["Ga", "6g", 0.6068, 0, 0.25]], "relaxed_in": "r²SCAN", "starting_structure": "a measured one from the Crystallography Open Database"}, "values": {"mean_charges_e": {"Er": 1.29, "Ga": -2.15}, "charges_of_unlike_sites_e": {"Er1": 1.34, "Er2": 1.26}, "mean_basin_volumes_Å3": {"Er": 20.2, "Ga": 33.5}}, "ground_state": {"method": "r²SCAN", "program": "our DFT code", "energy_above_hull_meV_per_atom": 32, "magnetic_order_without_4f_moments": "ferromagnetic", "kind_of_order_is_decided_in_this_method": false}, "notes_on_the_results": {"notes": ["The remaining notes are on the crystal's structure and ground state.", "Another structure of this formula, one built by analogy with a form of Ho₅Ga₃, in space group P4/ncc, lies 20 meV per atom below the crystal.", "The magnetic order is undecided, since a rougher run with opposed spins, which are slight within the atomic spheres, ended near or below parallel spins and wasn't followed up. DFT often gives a metal weak moments, outside its 4f shells, that the real one lacks, so this one's may not be real."]}, "run_times": {"this_property": ["Our DFT code, r²SCAN single point with Bader charges, 2 runs (16 atoms, 288 k-points, spin-polarised): 63 to 65 s each on 16 vCPUs (AMD EPYC)."]}}